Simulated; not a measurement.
{"formula": "Am6TeO12", "space_group": "R-3", "property": "refractive index and optical absorption", "method": {"name": "r²SCAN by independent particles, moved to HSE06's gap, without excitons, local fields, phonons or spin–orbit coupling", "program": "dft"}, "notes": ["Optical spectrum by independent particles, in the DFT code with r²SCAN, without excitons, local fields, phonons or spin–orbit coupling. Every transition is moved up by 1.90 eV, which makes the least direct gap 1.96 eV, as in HSE06. That is also its band gap.", "The remaining notes are on the crystal's structure and ground state.", "Nearly all the compounds of Am from which the hull is built are copies of like elements' compounds, so a missing competing phase is likelier than usual.", "A partly filled 5f shell has several states in r²SCAN, and a calculation can end in one that is up to 0.1 eV per atom above the lowest, with another gap and another ranking of the magnetic orders. In our tests against measurement, r²SCAN bound trivalent americium too weakly, by about 0.8 eV for each Am atom, and tetravalent by 0.4. So it can make americium divalent where it really isn't.", "The ground state's moments on americium are the spins alone, without the orbital moments that spin–orbit coupling brings. In trivalent americium, the usual kind, the orbital moment cancels the spin, so americium may really have no moment.", "r²SCAN puts the filled 5f levels of americium too high and the empty ones too low, so the real gap may be much wider than r²SCAN's, as it was by 1.5 to 2 eV in our tests of three dioxides.", "The ground state's two gaps alone don't show whether spin–orbit coupling has inverted the bands.", "r²SCAN can choose the wrong magnetic order, or give one to a crystal that really has none."], "caution": "Some of these results are doubtful; see the notes after them.", "values": {"refractive_index_at_589_nm": null, "onset_of_direct_absorption_at_1_per_μm_eV": null}, "structure": {"cell": {"a": 10.043, "c": 9.704}, "sites": [["Am", "18f", 0.0469, 0.2562, 0.6508], ["Te", "3a", 0, 0, 0], ["O", "18f", 0.032, 0.2265, 0.4019], ["O", "18f", 0.0433, 0.1824, 0.8921]], "relaxed_in": "r²SCAN", "starting_structure": "a guess, made by putting other elements into another crystal's structure, with its cell estimated from like compounds, by learned potentials and a fit to DFT's volumes"}, "ground_state": {"method": "r²SCAN", "program": "dft", "energy_above_hull_meV_per_atom": 35, "magnetic_order": "ferromagnetic"}, "notes_on_the_results": {"notes": ["The unshifted direct gap is under 0.15 eV. The dipoles grow as one over that gap, and a shift doesn't shrink them, so the absorption near the edge can be far too high. So none of the figures in these notes is given as a value.", "The transition across r²SCAN's least direct gap, at Γ, is forbidden or nearly so: its Kane energy 2|p|²/m is under 0.01 eV. No transition at that point up to 3.0 eV higher has a mean Kane energy of 1 eV.", "Averaged over polarisations, absorption reaches 1 per μm (10⁴ cm⁻¹) at 2.11 eV, which is 0.15 eV above the band gap of 1.96 eV, and 10 per μm at 2.17 eV. At 589 nm (2.10 eV) it is 0.69 per μm.", "Some polarisation reaches 1 per μm at 1.96 eV, and at 2.12 eV all of them do, a spread of 0.15 eV. By axis, it is first reached at 2.12 eV across c and 1.96 eV along c. In between, the strongest absorption falls back to 1.0 per μm, at 2.08 eV.", "Up to 9 eV, the mean ε₂, smoothed by 0.1 eV, has peaks of 6.7 at 2.7 eV and 3.3 at 7.5 eV.", "With the ions held, the mean permittivity is 5.96 in the static limit, for a long-wave index of 2.44 and a birefringence of 0.117. At 589 nm the mean refractive index is 3.29 (3.38 across c and 3.10 along c), with a birefringence of 0.277. That photon's energy lies above the direct gap, so the index there is the real part of a complex one, and can change fast with the wavelength. The mean index doesn't rise from 656 nm to 486, where it is 2.86 and 2.80, so it has no Abbe number.", "Sunlight (AM1.5G) offers 15.4 mA/cm² above the band gap of 1.96 eV, of which a film 500 nm thick on a mirror, with no reflection at its front, absorbs 13.5. With only the radiative loss of a perfect absorber with that gap, the film's efficiency would be 20.7%.", "The shift exceeds the gap that it corrects, so the strength of the absorption near the edge is uncertain. In a magnet one shift for all transitions is crude, and those within an ion's own shell, which colour many such crystals, are missing. With Am, spin–orbit coupling could lower the edge by anything from almost nothing to about 1.2 eV, and no value from this spectrum is corrected for that. If p, d or f levels of Am and Te form a band edge, spin–orbit coupling mixes them, which can brighten a weak or forbidden transition, though not one that parity forbids, and can shrink the spread between polarisations. r²SCAN misplaces the f levels of Am, so the transitions from or to them are unreliable."], "on_the_method": {"known_error": "Our tests don't cover a spectrum that fails its checks."}}, "run_times": {"this_property": ["HSE06 single point with band energies, 2 runs (19 atoms, 28 k-points, bands at 7 k-points, spin-polarised): 6.4 to 8.0 min each on 16 vCPUs (Intel Xeon).", "PBEsol+U single point, 2 runs (19 atoms, 3×3×3 k-mesh, spin-polarised): 26 to 36 s each on 4 vCPUs (Intel Xeon).", "PBEsol+U search for the lowest filling of the orbitals (19 atoms, 3×3×3 k-mesh, spin-polarised, light settings): 2.7 min on 4 vCPUs (Intel Xeon).", "r²SCAN single point with independent-particle optics, 2 runs (19 atoms, 8×8×8 k-mesh, spin-polarised): 4.0 min (1 k-point for the optics, 95 empty bands) and 20 min (132 empty bands, k·p interpolation between the k-points) on 16 vCPUs (Intel Xeon).", "Together these used 11 vCPU-hours."]}}